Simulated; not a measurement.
{"formula": "SrSnVO5", "space_group": "C2/c", "property": "Mössbauer parameters", "of": {"nucleus": "119Sn"}, "method": {"name": "r²SCAN", "program": "dft", "known_error": "In our tests its isomer shifts missed 27 measured ones by 0.12 mm/s on average, and its splittings were typically a quarter off, and too large for tin(II)."}, "notes": ["The parameters are for atoms at rest. Velocities are for the γ ray of 23.87 keV. They are calculated without the U, on the structure and in the magnetic order that r²SCAN+U gave. The splitting has the sign of eQVzz, for the excited level's tabulated quadrupole moment Q of −132 mb (Stone, IAEA, INDC(NDS)-0833, 2021).", "The hyperfine field rests on the calculated magnetic order, leaves out its orbital and dipolar parts, and isn't given as a value. At Sb in Pd₂MnSb it was 15% too large (Phys. Rev. C 13, OSTI 7362589).", "The isomer shift is against CaSnO₃ or SnO₂, from the density at the nucleus by a straight line that is fitted to the measured shifts of 27 sites. How well it ranks similar crystals hasn't been tested.", "Spin–orbit coupling is left out, which can move the gradients at and beside Sn. In our tests it moved some heavy elements' by next to nothing, and Bi's in Bi₂Se₃ by over half.", "The gradients are those of the magnetic state, whose order, uneven filling of the orbitals or slight distortion can give a site a gradient or an asymmetry that the structure's symmetry forbids.", "The remaining notes are on the crystal's structure and ground state.", "r²SCAN+U can choose the wrong magnetic order, or give one to a crystal that really has none.", "A U can give moments to a compound with one d electron that really has none, as it does the metal SrVO₃, and VO₂, whose ions really pair."], "caution": "The crystal's structure or ground state is in some doubt; see the notes after the results.", "values": {"sites": {"Sn": {"isomer_shift_mm_per_s": 0.19, "quadrupole_splitting_mm_per_s": 1.36, "Vzz_1e21_V_per_m2": -16.3, "asymmetry": 0.24, "Vzz_axis": "towards a neighbouring O", "contact_hyperfine_field_T": null}}}, "structure": {"cell": {"a": 6.817, "b": 9.485, "c": 7.347, "beta": 111.8}, "sites": [["Sr", "4e", 0, 0.332, 0.25], ["Sn", "4a", 0, 0, 0], ["V", "4e", 0, 0.6808, 0.25], ["O", "4e", 0, 0.0769, 0.25], ["O", "8f", 0.1003, 0.2029, 0.6107], ["O", "8f", 0.1787, 0.4372, 0.9215]], "relaxed_in": "r²SCAN+U (U = 1 eV on V)", "starting_structure": "a calculated one from the Alexandria database"}, "ground_state": {"method": "r²SCAN+U", "program": "dft", "energy_above_hull_meV_per_atom": 54, "magnetic_order": "antiferromagnetic"}, "notes_on_the_results": {"notes": ["At Sn the calculation gives a contact hyperfine field of zero.", "By Löwdin's projections, Sn's valence shell holds 0.80 s and 1.46 p electrons, of which the p orbital along the axis of Vzz holds 0.49 electrons, and the two across it 0.48 each on average. These counts move charge from anions to cations, so they compare only between sites with like neighbours, and to about 0.03 electron. In our tests an imbalance of under 0.2 electron followed the gradient poorly. In a few test crystals an s electron was worth about +3.6 mm/s of shift, and a p electron −0.4.", "The remaining notes are on the crystal's structure and ground state.", "The electrons with a U may settle in several states, and this is the lowest that a search found in this cell."]}, "run_times": {"this_property": ["r²SCAN single point (16 atoms, 45 k-points, spin-polarised): 50 s on 4 vCPUs (AMD EPYC).", "r²SCAN single point, 2 runs (16 atoms, 175 k-points, spin-polarised): 44 to 50 s each on 16 vCPUs (AMD EPYC).", "r²SCAN single point with electric field gradients (16 atoms, 175 k-points, spin-polarised): 45 s on 16 vCPUs (AMD EPYC).", "Together these used 40 vCPU-minutes."]}}